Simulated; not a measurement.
{"formula": "Cu2HgGeS4", "space_group": "I-42m", "property": "surface energy and band edges", "of": {"face": "(1 1 0)", "termination": "half a plane of Cu, with S at 0.19 Å beneath it as cut"}, "method": {"name": "r²SCAN on a slab, with HSE06 for the band edges that are marked so", "program": "dft", "known_error": "In our tests on ten faces, ionisation energies were on average 0.4 eV off in HSE06 and 0.8 in r²SCAN, and up to 1.1 and 1.7 too low (MgO), and seven faces' affinities 0.3 and 0.4 eV off on average, and up to 0.9 and 1.2; the surface energy is untested."}, "notes": ["The cut leaves half of one plane on each side, and a face that ends in a whole plane can have very different values.", "The cut breaks 9.8 Cu–S (2.30 Å) and 4.9 Hg–S (2.57 Å) bonds per nm², for the two new faces together.", "The slab is bare and stoichiometric. A learned potential (PET-OMat) chose its cut and starting positions, from which r²SCAN relaxed it, with its middle held. A reconstruction may have been missed.", "The remaining notes are on the crystal's structure and ground state.", "The ground state's two gaps alone don't show whether spin–orbit coupling has inverted the bands.", "r²SCAN puts Cu's and Ag's filled d levels too high, so such a compound's gap is typically 0.6 to 1.1 eV too narrow, and can close."], "caution": "Some of these results are doubtful; see the notes after them.", "values": {"surface_energy_J_per_m2": 0.57, "ionisation_energy_eV": 5.49, "electron_affinity_eV": 5.18, "ionisation_energy_hse06_eV": 6.06, "electron_affinity_hse06_eV": 4.97, "gap_at_face_eV": 0.31, "tensile_surface_stress_averaged_over_directions_N_per_m": -0.1, "outer_atoms_move_out_from_slab_middle_A": {"Cu": -0.7}}, "structure": {"cell": {"a": 5.507, "c": 10.494}, "sites": [["Cu", "4d", 0, 0.5, 0.25], ["Hg", "2a", 0, 0, 0], ["Ge", "2b", 0, 0, 0.5], ["S", "8i", 0.2251, 0.2251, 0.365]], "relaxed_in": "r²SCAN", "starting_structure": "a measured one from the Crystallography Open Database", "slab": {"atoms": 40, "thickness_A": 19.5, "surface_cell": {"a": 6.53, "b": 6.53, "gamma": 106.8}}}, "ground_state": {"method": "r²SCAN", "program": "dft", "energy_above_hull_meV_per_atom": 0, "magnetic_order": "none"}, "notes_on_the_results": {"notes": ["The values leave out spin–orbit coupling, which takes the crystal's gap from 0.31 to 0.28 eV, and can move both band edges. If it inverts the bands, the real face may have states that cross the gap.", "Another cut of this face, which the learned potential puts about as low or lower, wasn't calculated to the end or failed a check."]}, "run_times": {"this_property": ["The learned potential PET-OMat, first guess at the structure, which DFT may not use (8 atoms): 12 s on 4 vCPUs (Intel Xeon).", "The learned potential PET-OMat, screening and relaxations of candidate slabs, 3 runs (at most 128 atoms): from 45 s (1 face) to 4.5 min (12 faces) on 16 vCPUs (Intel Xeon), summing to 6.2 min.", "r²SCAN relaxation in a fixed cell, 8 runs (cell with vacuum): from 59 s (24 atoms, 16 k-points, 4 steps) to 29 min (80 atoms, 12 k-points, 4 steps) on 16 vCPUs, summing to 71 min.", "r²SCAN single point, 10 runs: from 16 s (8 atoms, 252 k-points) to 3.0 min (24 atoms, 36 k-points, cell with vacuum) on 4 vCPUs, summing to 12 min.", "r²SCAN single point, 15 runs: from 26 s (24 atoms, 25 k-points, cell with vacuum) to 9.7 min (80 atoms, 15 k-points, cell with vacuum) on 16 vCPUs, summing to 53 min.", "r²SCAN single point (80 atoms, 54 k-points, cell with vacuum): 9.7 min on 32 vCPUs (AMD EPYC).", "r²SCAN single point with band energies, 4 runs (cell with vacuum): from 3.1 min (32 atoms, 36 k-points, bands at 28 k-points) to 25 min (80 atoms, 18 k-points, bands at 18 k-points) on 16 vCPUs (AMD EPYC), summing to 41 min.", "r²SCAN single point with band energies, 2 runs (8 atoms, bands at 1 k-point): 7 s (5×5×5 k-mesh) and 7 s (147 k-points) on 4 vCPUs (AMD EPYC).", "HSE06 single point with band energies (8 atoms, 5×5×5 k-mesh, bands at 2 k-points): 42 s on 16 vCPUs (Intel Xeon).", "HSE06 single point, 4 runs (cell with vacuum): from 5.2 min (24 atoms, 9 k-points) to 2.0 h (48 atoms, 6 k-points) on 16 vCPUs (AMD EPYC), summing to 3.0 h.", "Together these used 101 vCPU-hours.", "These runs were for 6 cuts of its faces together."]}}